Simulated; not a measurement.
{"formula": "LaCoNi2", "space_group": "R3m", "property": "magnetic ground state among collinear orders", "method": {"name": "r²SCAN", "program": "dft", "known_error": "On metals of V to Ni other than oxides and halides in our tests, it told rightly whether a magnet has a net moment or is an antiferromagnet in 82 of 96, made strong magnets' net moments 14% too large on average, and gave moments to 13 of 22 that have no magnetic order. Its competing phases and elements may have used any of our builds. Put on one zero, their energies agreed within 0.13 meV per atom in nine of ten, but about one magnetic run in fifty ended in another state."}, "notes": ["The moments are spins alone, and a site's is that within a sphere whose radius is about 0.4 of its atom's shortest bond.", "A label such as Ni1 counts that element's sites, in the structure's order.", "The polarisation is averaged over about 0.1 eV.", "Moments that are too large can reverse the polarisation's sign, as they do in iron.", "r²SCAN puts the magnetic metals Cr, Fe and Co too low in energy beside many of their compounds, so one that has been made can seem unstable, most of all where that element is among its competing phases.", "In our tests r²SCAN made most magnetic metals' net moments too large, a few by over half. A weak moment can be several times too large, and even a large one may not be real."], "caution": "Some of these results are doubtful; see the notes after them.", "structure": {"cell": {"a": 4.084, "c": 14.601}, "sites": [["La", "3a", 0, 0, 0], ["Co", "3a", 0, 0, 0.1842], ["Ni", "3a", 0, 0, 0.5055], ["Ni", "3a", 0, 0, 0.8112]], "relaxed_in": "r²SCAN", "starting_structure": "a calculated one from the Alexandria database"}, "values": {"magnetic_order": "ferromagnetic", "kind_of_order_is_decided_in_this_method": false, "net_moment_μB_per_formula_unit": 2.05, "magnetisation_T": 0.34, "site_moments_μB": {"La": -0.1, "Co": 1.72, "Ni1": 0.58, "Ni2": 0.28}, "spin_polarisation_at_fermi_level_percent": 0, "list_of_orders": [{"order": "parallel spins", "energy_meV_per_magnetic_atom": 0}, {"order": "spins opposed in none of the Co–Ni1 pairs at 2.36 Å, all at 4.70 Å and none at 4.72 Å", "energy_meV_per_magnetic_atom": 3.2}, {"order": "spins opposed in 1/6 of the Co–Ni1 pairs at 2.36 Å, none at 4.70 Å and half at 4.72 Å (0.3 to 0.6 μB on Ni)", "energy_meV_per_magnetic_atom": 44}, {"order": "spins opposed in 1/3 of the Co–Ni1 pairs at 2.36 Å, none at 4.70 Å and all at 4.72 Å (0.3 μB on Ni)", "energy_meV_per_magnetic_atom": 67}]}, "ground_state": {"method": "r²SCAN", "program": "dft", "energy_above_hull_meV_per_atom": 96}, "notes_on_the_results": {"notes": ["By their coarse meshes of k-points, the list's energies can be several meV off.", "The magnetic order is undecided, since the lowest states are too close to rank with confidence. One of them has opposed spins and no net moment, and the values are for another.", "This is the lowest state found from nine collinear starts. The list's distances and energies, per magnetic atom, are from rougher runs with fewer k-points, on the structure relaxed from parallel spins. With the two compared states relaxed and with the full k-points, the best other state lies 3.4 meV per magnetic atom higher. The list leaves out further states, from +69 up. The atoms that count as magnetic here are all of the Co and half of the Ni."]}}